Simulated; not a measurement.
{"material": "amorphous SiO₂/largely crystalline HfO₂ with an oxide layer of 50% Ca and 50% La, at 3.6×10¹⁴ cations/cm²", "family": "thinner and thicker dipole layers between amorphous silica and largely crystalline hafnia", "design": {"dopant": "Ca", "codopant": "La", "share": 50, "cations": 4}, "added_cations_1e14_per_cm2": {"Ca": 1.81, "La": 1.81}, "method": "Learned potentials made this structure. NEP89 quenched the two films, and PET-MAD relaxed them, and then, with every mass set to 25 u, melted the middle of the stack at 5000 K, held it at 3200 K for 4.5 ps, cooled it to 1400 K in 9 ps and then to 100 K, and relaxed it. r²SCAN at 500 eV (PAW, Γ point, dipole correction) then relaxed it for up to 12 steps, towards 0.12 eV/Å. Atoms tagged 0 stayed where the potentials put them, and those tagged 2 moved as one body. The undoped stacks' and crystalline oxides' values were calculated beforehand in the DFT code, with the same PAW files. A threshold shift is the vacuum step of a blank, which is the same stack with a layer of HfO₂, less this stack's. The blank's layer has as many cations as this one. What HSE06 adds to the blank is taken from a blank with eight. No cell was tested for whether bonds still join the silica to the hafnia.", "check_against_measurements": "At this dose the method failed its check. With La, Al and Y, mean shifts from the blank were 0.165 V off, where predicting no shift gives 0.166, though the three came out in the measured order. From the stack with no layer, which wasn't the check's zero, they were 0.05 V off. The measured values were interpolated or scaled from other doses, and the other elements and quantities are unchecked at this one. No measured shift was compared for Ca. Measured with La alone, in other stacks: −55 mV for each 10¹⁴/cm² (Suarez-Segovia et al., IEEE Electron Device Letters), and −0.35 V from a cap of unknown dose (Sato et al., VLSI Symposium 2008).", "limits": "There is no silicon channel, gate metal or fixed charge, and the layer was put at the interface by hand. The potentials have no explicit long-range electrostatics. PET-MAD's energies favour large dipoles more than r²SCAN's do, so it probably exaggerates differences between layers. The slab's free faces can set its gap. The melt's height is fixed by an assumed volume for each oxide, which the added thickness mostly repeats.", "note": "This is one small glass. Its step scatters from glass to glass by 0.6 to 1.2 V, depending on the layer, so only the mean of many is a prediction. A state's shares are as the DFT code divides it among the atoms, and another division would give other shares.", "zero_of_the_shifts": "The blank only adds HfO₂ to HfO₂, which should shift nothing, yet its vacuum step lies 0.21 ± 0.05 V from that of the stack with no layer, for an unknown cause. So the zero of these shifts is unsure by about that much, and those from the blank were mostly more negative than the measured ones.", "threshold_shift_of_all_cells_V": {"mean": -0.35, "standard_error": 0.078, "cells": 127, "mean_from_the_stack_with_no_layer": -0.136}, "r2SCAN": {"vacuum_step_hafnia_less_silica_eV": -1.213, "slab_gap_eV": 4.067, "highest_filled_state_shares": {"O": 0.94, "Si": 0.04, "Hf": 0.0, "La": 0.01, "Ca": 0.01}, "lowest_empty_state_shares": {"O": 0.4, "Si": 0.0, "Hf": 0.6, "La": 0.0, "Ca": 0.0}, "threshold_shift_V": 0.699, "largest_force_left_eV_per_angstrom": 0.088, "dopants": {"Ca": {"effective_coordination_number": 4.99, "oxygen_bond_angstrom": 2.364, "share_of_its_oxygens_on_Si": 0.7, "share_of_its_oxygens_on_Hf": 0.5}, "La": {"effective_coordination_number": 5.41, "oxygen_bond_angstrom": 2.445, "share_of_its_oxygens_on_Si": 0.91, "share_of_its_oxygens_on_Hf": 0.27}}, "Si_O_Si_bridges": 41, "oxygens_on_one_Si": 14, "O_O_bonds": 0}, "structure_from_the_learned_potentials": {"cell_angstrom": [10.5, 10.5, 28.0], "elements": "O O O Si O O Si O O Si Si Si O O Si Si O Si O Si O Si Si Si O O Si O Si O O O Si Si O O Si O O Si O O Si O O O O O O O O O O Si O Si Si O O Si O O O O O O O O Si O O O O Hf Hf O O O O O O O O Hf Hf O O Hf O O O Hf O O O O Hf Hf O O O O Hf O Hf O O O Hf O Hf Hf O O O O O Hf Hf Hf O O O Hf Hf O O Hf O Hf O O O Hf O Hf O O O O Hf O Hf O O O O La La O Ca O Ca", "tags": "011011110011110001000010000011011101011110111101000011001110011110001010212112212221211212111111112222111222212212111221122122111222221121122211111111111", "positions_angstrom": [[9.99, 1.163, 5.426], [7.285, 1.042, 11.128], [3.162, 4.92, 14.596], [6.334, 0.602, 7.216], [10.235, 8.33, 9.403], [7.243, 5.884, 12.462], [1.909, 4.26, 15.437], [2.966, 7.609, 14.318], [8.33, 4.993, 7.919], [7.31, 4.896, 9.183], [1.144, 2.82, 8.885], [5.112, 8.453, 10.093], [1.841, 1.503, 9.461], [0.373, 4.849, 12.683], [10.016, 8.405, 7.807], [2.273, 7.023, 7.036], [2.165, 5.665, 6.138], [7.504, 6.957, 11.295], [5.89, 4.426, 8.502], [10.462, 2.546, 6.215], [2.137, 4.033, 8.208], [7.879, 7.685, 5.993], [5.514, 3.696, 10.77], [8.198, 4.75, 6.302], [9.816, 9.944, 7.306], [5.176, 10.099, 6.664], [4.969, 8.501, 6.886], [7.59, 0.715, 6.198], [6.149, 0.113, 14.434], [7.494, 6.345, 9.806], [8.616, 7.689, 7.43], [5.248, 2.151, 10.232], [1.244, 4.26, 11.51], [9.994, 8.566, 10.983], [2.608, 6.528, 8.561], [7.134, 3.922, 10.465], [9.007, 10.452, 5.981], [2.242, 3.022, 11.989], [4.391, 4.846, 10.345], [6.149, 0.724, 10.036], [4.727, 6.535, 16.091], [3.49, 7.952, 6.442], [6.119, 5.169, 13.38], [9.182, 9.972, 11.145], [0.831, 8.705, 11.834], [4.63, 0.135, 13.811], [8.546, 9.016, 5.229], [0.713, 5.352, 15.501], [6.987, 0.029, 8.581], [0.841, 7.789, 7.085], [8.214, 6.169, 5.459], [1.482, 3.083, 5.855], [3.945, 7.45, 10.615], [8.348, 0.439, 12.203], [6.249, 7.796, 6.148], [5.566, 3.624, 7.103], [3.271, 6.07, 10.023], [9.01, 7.452, 11.648], [0.455, 3.566, 10.196], [2.477, 4.132, 6.623], [10.492, 2.224, 7.798], [6.462, 4.837, 14.903], [6.421, 8.145, 11.048], [5.012, 10.08, 10.323], [4.922, 6.268, 13.371], [5.664, 2.043, 7.416], [4.088, 3.887, 6.475], [4.992, 8.235, 8.475], [3.979, 6.392, 14.674], [6.736, 4.058, 6.055], [2.042, 5.605, 10.948], [9.41, 3.754, 5.872], [3.536, 0.414, 20.757], [8.876, 3.893, 18.733], [2.124, 5.67, 21.242], [2.34, 5.665, 19.131], [2.324, 9.224, 19.086], [8.744, 2.172, 22.722], [8.746, 9.168, 22.723], [2.317, 7.462, 17.2], [1.008, 0.421, 20.957], [6.26, 3.922, 20.957], [0.686, 9.171, 22.769], [6.515, 9.38, 17.43], [10.04, 0.42, 22.349], [7.91, 0.433, 17.12], [6.295, 1.598, 15.128], [2.124, 9.17, 21.242], [4.854, 8.92, 18.475], [8.745, 5.672, 22.724], [10.063, 5.572, 18.717], [6.32, 5.508, 16.999], [7.55, 2.208, 19.068], [7.601, 9.114, 19.138], [7.802, 3.922, 17.003], [2.334, 4.299, 17.035], [3.682, 7.353, 18.667], [6.666, 2.162, 17.057], [8.788, 7.415, 20.764], [3.494, 9.168, 22.715], [8.788, 0.416, 20.766], [0.686, 2.171, 22.77], [9.279, 0.596, 18.632], [5.409, 0.75, 17.812], [0.953, 9.182, 17.306], [6.26, 0.423, 20.956], [3.535, 3.918, 20.759], [1.007, 3.92, 20.954], [4.788, 7.42, 22.344], [7.556, 5.65, 19.08], [7.376, 9.172, 21.25], [2.122, 2.172, 21.241], [10.144, 2.412, 18.753], [5.934, 2.171, 22.77], [10.081, 9.189, 18.864], [7.272, 7.381, 17.182], [2.912, 2.138, 18.961], [4.787, 0.42, 22.342], [10.04, 3.92, 22.348], [1.001, 5.969, 17.433], [5.186, 3.569, 17.36], [1.009, 7.42, 20.956], [6.261, 7.422, 20.959], [3.635, 4.011, 18.59], [4.788, 3.92, 22.343], [5.934, 5.67, 22.771], [0.141, 0.478, 17.11], [2.873, 9.603, 14.747], [6.094, 9.4, 15.488], [7.374, 2.172, 21.249], [3.493, 2.169, 22.712], [3.495, 5.672, 22.714], [0.688, 5.669, 22.768], [10.04, 7.42, 22.348], [0.967, 9.258, 15.196], [8.811, 7.421, 18.62], [3.537, 7.416, 20.757], [4.886, 5.758, 18.559], [1.749, 2.763, 14.963], [8.785, 3.919, 20.766], [7.375, 5.671, 21.251], [5.934, 9.173, 22.77], [3.62, 0.277, 18.535], [10.203, 7.502, 17.062], [2.129, 0.525, 13.534], [2.926, 10.262, 16.663], [9.566, 1.268, 12.852], [3.7, 2.384, 13.631], [1.078, 0.797, 11.448], [7.388, 10.335, 13.381], [0.751, 6.874, 13.437], [5.531, 3.829, 12.464], [0.194, 1.041, 14.925]]}, "structure_after_r2SCAN": {"cell_angstrom": [10.5, 10.5, 28.0], "elements": "O O O Si O O Si O O Si Si Si O O Si Si O Si O Si O Si Si Si O O Si O Si O O O Si Si O O Si O O Si O O Si O O O O O O O O O O Si O Si Si O O Si O O O O O O O O Si O O O O Hf Hf O O O O O O O O Hf Hf O O Hf O O O Hf O O O O Hf Hf O O O O Hf O Hf O O O Hf O Hf Hf O O O O O Hf Hf Hf O O O Hf Hf O O Hf O Hf O O O Hf O Hf O O O O Hf O Hf O O O O La La O Ca O Ca", "tags": "011011110011110001000010000011011101011110111101000011001110011110001010212112212221211212111111112222111222212212111221122122111222221121122211111111111", "positions_angstrom": [[9.99, 1.163, 5.426], [7.134, 1.092, 11.091], [2.834, 4.81, 14.371], [6.334, 0.602, 7.216], [10.183, 8.31, 9.403], [7.044, 5.883, 12.442], [1.53, 4.163, 15.127], [2.607, 7.465, 14.055], [8.33, 4.993, 7.919], [7.31, 4.896, 9.183], [1.149, 2.824, 8.856], [5.036, 8.472, 10.084], [1.85, 1.51, 9.42], [0.216, 4.833, 12.552], [10.016, 8.405, 7.807], [2.273, 7.023, 7.036], [2.165, 5.665, 6.138], [7.385, 6.948, 11.293], [5.89, 4.426, 8.502], [10.462, 2.546, 6.215], [2.137, 4.033, 8.208], [7.879, 7.685, 5.993], [5.451, 3.689, 10.66], [8.198, 4.75, 6.302], [9.816, 9.944, 7.306], [5.176, 10.099, 6.664], [4.969, 8.501, 6.886], [7.59, 0.715, 6.198], [5.767, -0.07, 14.144], [7.434, 6.35, 9.8], [8.616, 7.689, 7.43], [5.166, 2.17, 10.087], [1.154, 4.267, 11.429], [9.849, 8.549, 10.963], [2.608, 6.528, 8.561], [7.1, 3.909, 10.449], [9.007, 10.452, 5.981], [2.136, 3.019, 11.888], [4.373, 4.896, 10.286], [6.057, 0.742, 9.962], [4.319, 6.434, 15.904], [3.49, 7.952, 6.442], [5.865, 5.114, 13.244], [8.938, 9.896, 11.061], [0.662, 8.752, 11.822], [4.298, -0.062, 13.427], [8.546, 9.016, 5.229], [0.303, 5.213, 15.224], [6.987, 0.029, 8.581], [0.841, 7.789, 7.085], [8.214, 6.169, 5.459], [1.482, 3.083, 5.855], [3.852, 7.499, 10.611], [8.125, 0.361, 12.133], [6.249, 7.796, 6.148], [5.566, 3.624, 7.103], [3.232, 6.089, 10.026], [8.906, 7.409, 11.668], [0.379, 3.557, 10.116], [2.477, 4.132, 6.623], [10.492, 2.224, 7.798], [6.126, 4.755, 14.768], [6.335, 8.155, 11.039], [4.936, 10.099, 10.266], [4.642, 6.175, 13.196], [5.664, 2.043, 7.416], [4.088, 3.887, 6.475], [4.992, 8.235, 8.475], [3.632, 6.281, 14.45], [6.736, 4.058, 6.055], [1.989, 5.58, 10.893], [9.41, 3.754, 5.872], [3.061, 0.253, 20.434], [8.457, 3.71, 18.43], [1.648, 5.51, 20.919], [1.876, 5.516, 18.823], [1.866, 9.064, 18.757], [8.269, 2.011, 22.399], [8.271, 9.007, 22.4], [1.875, 7.29, 16.884], [0.533, 0.26, 20.634], [5.784, 3.761, 20.634], [0.211, 9.011, 22.446], [6.054, 9.231, 17.136], [9.565, 0.259, 22.026], [7.454, 0.274, 16.801], [5.806, 1.433, 14.838], [1.649, 9.01, 20.92], [4.398, 8.768, 18.185], [8.27, 5.511, 22.401], [9.598, 5.413, 18.415], [5.91, 5.362, 16.802], [7.089, 2.042, 18.762], [7.165, 8.99, 18.824], [7.376, 3.73, 16.73], [1.91, 4.172, 16.741], [3.246, 7.183, 18.343], [6.223, 2.008, 16.775], [8.312, 7.254, 20.442], [3.019, 9.007, 22.392], [8.313, 0.255, 20.443], [0.21, 2.011, 22.447], [8.812, 0.396, 18.327], [4.955, 0.598, 17.513], [0.522, 8.998, 16.996], [5.785, 0.262, 20.634], [3.059, 3.757, 20.436], [0.531, 3.76, 20.631], [4.312, 7.26, 22.021], [7.087, 5.475, 18.748], [6.901, 9.011, 20.927], [1.647, 2.011, 20.919], [9.69, 2.213, 18.463], [5.458, 2.01, 22.448], [9.639, 8.995, 18.559], [6.853, 7.253, 16.898], [2.455, 1.978, 18.643], [4.312, 0.259, 22.02], [9.565, 3.759, 22.025], [0.561, 5.806, 17.152], [4.733, 3.404, 17.06], [0.534, 7.259, 20.633], [5.786, 7.261, 20.636], [3.184, 3.848, 18.282], [4.312, 3.759, 22.02], [5.459, 5.509, 22.448], [-0.292, 0.288, 16.84], [2.506, 9.46, 14.432], [5.634, 9.222, 15.195], [6.899, 2.011, 20.926], [3.017, 2.008, 22.39], [3.019, 5.511, 22.391], [0.212, 5.509, 22.446], [9.564, 7.259, 22.025], [0.596, 9.076, 14.883], [8.377, 7.269, 18.298], [3.061, 7.255, 20.435], [4.431, 5.576, 18.328], [1.429, 2.655, 14.699], [8.31, 3.758, 20.443], [6.9, 5.51, 20.928], [5.459, 9.012, 22.447], [3.167, 0.121, 18.222], [9.763, 7.334, 16.737], [1.829, 0.486, 13.354], [2.511, 10.121, 16.339], [9.315, 1.203, 12.781], [3.516, 2.279, 13.52], [0.835, 0.837, 11.31], [7.123, 10.197, 13.239], [0.32, 6.876, 13.396], [5.388, 3.758, 12.346], [-0.073, 0.954, 14.74]]}, "run_times": ["melt and quench of 2 cells with the learned potential PET-MAD, 64 runs (153 atoms): 2,078 to 5,791 s each on 4 vCPUs (AMD EPYC, Intel Xeon).", "r²SCAN relaxation, 127 runs (153 atoms): 92 to 796 s each on 16 vCPUs (AMD EPYC, Intel Xeon).", "HSE06 single point, 4 runs (153 atoms): 467 to 1,190 s each on 16 vCPUs (AMD EPYC, Intel Xeon)."]}